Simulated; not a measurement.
{"compound": "Pt(C8H11O2)2", "formula": "C16H22O4Pt", "g_per_mol": 473.4, "ligands_with_charges_guessed_from_their_bond_lengths": {"C8H11O2": "CC(=O)C1=C([O-])CCCC1, bound by 2 O in the start"}, "crystal": "This packing is hypothetical. The start is the measured structure of Pd(C8H11O2)2 (at 115 K, Assim et al., 2016, doi:10.1039/C6RA22887A; COD 7226952), with its Pd replaced by Pt. A real crystal of the compound, if there is one, may pack or join in another way, which would probably make it less volatile. As it's used here, it's in Pbca and is made of molecules, with 4 C16H22O4Pt in a primitive cell.", "method": "Plane-wave PAW DFT in VASP 6.6.1, at 520 eV, without spin–orbit coupling. rev-vdW-DF2 relaxed the crystal, with its cell and in its starting symmetry unless a mode at Γ proved clearly unstable, and the free molecule. r²SCAN-D4, r²SCAN+rVV10 and, in all but the dearest crystals, PBE0-D4 are single points on those structures. The compound is taken to stay this crystal and to evaporate whole: melting, other crystal forms, the loss of a ligand and decomposition weren't calculated, so a value doesn't show that it can be sublimed. Each molecule is in a cube that keeps it over 9 Å from its images, with a dipole correction. The crystal's k-mesh is 3×2×1 for its energies, in a primitive cell of 6.7×13.8×16.0 Å, and repeats over at least 10.5 Å for its relaxation. PBE0's exact exchange is cut off at 7 Å in both phases. No larger or smaller molecule was tried in the vapour. Its vibrations weren't calculated, so it has no vapour pressure, and the crystal's stability is untested.", "known_errors": ["In a check against measurements, rev-vdW-DF2 met our marks for enthalpies and temperatures, but missed our mark for changes between like compounds. They're mostly halides, carbonyls, cyclopentadienyls and β-diketonates, with no amide or alkoxide. Some vibrations, single points and gases' shapes were redone after its first scores.", "On 69 measured crystals the enthalpy's mean error was 13% in rev-vdW-DF2, 13% in r²SCAN-D4, 19% in r²SCAN+rVV10 and 11% in PBE0-D4, with biases of +8%, +3%, +17% and +3%. Part of that is the measurements', as two of one compound differ by 13% on average, in the 39 that have several. In rev-vdW-DF2 the change between 92 like pairs was off by 14 kJ/mol (81% of its mean size), with the right sign in 40 of the 53 changes of 10 kJ/mol or more.", "On 29, the kelvins at which a measured pressure is reached were off by 8%, 12%, 8% and 12%, in that order of methods, and the pressures by a mean 1.0, 1.6, 1.0 and 1.7 powers of ten. For the 16 metal-organics, hypothetical packings included, log10 of the calculated pressure over the measured one averaged +1.2, +1.9, +0.1 and +2.4, and 9 M(acac)3's entropies of sublimation were 12 to 20% too high, which r²SCAN+rVV10's high enthalpies offset.", "Hypothetical packings were off by 24% in 25 enthalpies and 15% in 6 temperatures, in rev-vdW-DF2. The worst temperature, ZrBr4's, was off by -44%.", "A second DFT program, our DFT code, repeated 44 early crystals' static energies on the same structures. It differed by a mean 1.5% in r²SCAN+rVV10, but was always lower in rev-vdW-DF2: by 4 to 7% for compounds with carbon, and by up to 18% for halides.", "In small crystals, 680 eV (six tested) or finer grids (five) moved the static energies by 0.6% at most. Another 3 Å on the least vacuum and the mesh's least repeat (eleven) moved them by up to 0.3%, or 2% in SbI3. A larger cell for the vibrations moved six crystals' entropies by up to 1.6%, and their lowest optical modes by up to 7%, but in 39 whose first cell had forces of over 0.04 eV/Å it moved the entropy by up to 6%, and in 17 of those a low mode by 10 to 58%. ", "For a random 30 early molecules of over 35 atoms, a longer search of the gas's shapes, from another seed, gained at most 0.6 kJ/mol (0.3% of the static energy). "], "spin": {"net_unpaired_electrons": "0", "about": "No other spin of the crystal's own molecule was calculated."}, "sublimation": [{"change": "Pt(C8H11O2)2, crystal → Pt(C8H11O2)2, gas", "static_energy_kJ_per_mol": {"rev-vdW-DF2": 169.5, "r²SCAN-D4": 156.9, "r²SCAN+rVV10": 176.3, "PBE0-D4": 152.8, "range": "23.5 kJ/mol, 14% of their mean size"}, "enthalpy_at_298_K_kJ_per_mol_guessed_as_2RT_less": {"rev-vdW-DF2": 164.5, "r²SCAN-D4": 152.0, "r²SCAN+rVV10": 171.3, "PBE0-D4": 147.9, "range": "23.4 kJ/mol, 15% of their mean size"}}], "parts_of_the_first_static_energy_kJ_per_mol": {"parting_the_rigid_molecules_in_rev-vdW-DF2": 172.2, "their_relaxing_in_the_gas_in_rev-vdW-DF2": -2.8, "the_D4_term_of_r²SCAN-D4": 92.4, "the_D4_term_of_PBE0-D4": 158.5}, "in_rev-vdW-DF2": {"mean_bonds_Å": {"relaxed_crystal": {"Pt–O": 1.987}, "gas": {"Pt–O": 1.982}}, "crystal": {"density_g_per_cm3": 2.138, "short_contacts_between_molecules_Å": {"H···H": 1.98, "O···H": 2.49, "C···H": 2.94, "Pt···C": 3.73}, "space_group": "Pbca", "hall_symbol": "-P 2ac 2ab", "cell_Å_and_degrees": [6.664, 15.956, 13.83, 90.0, 90.0, 90.0], "fractional_sites": "Pt 0.5000 0.0000 0.0000; O 0.3077 0.9370 0.9177; O 0.3587 0.1086 0.9825; C 0.1495 0.9701 0.8783; C 0.1944 0.1178 0.9327; C 0.0867 0.0547 0.8840; C 0.0294 0.9078 0.8205; C 0.1251 0.2081 0.9338; C 0.8942 0.0776 0.8305; C 0.9614 0.2300 0.8611; C 0.8037 0.1610 0.8622; H 0.1096 0.8477 0.8185; H 0.0041 0.9298 0.7459; H 0.8800 0.8983 0.8534; H 0.2590 0.2481 0.9250; H 0.0703 0.2212 0.0079; H 0.9226 0.0788 0.7515; H 0.7808 0.0281 0.8426; H 0.8981 0.2916 0.8803; H 0.0263 0.2360 0.7879; H 0.6758 0.1764 0.8149; H 0.7424 0.1543 0.9359"}, "gas": {"Pt(C8H11O2)2": {"search": "The learned potential OrbMol-v2 relaxed 16 shaken starts, with any groups turned, and no other isomer tried. DFT relaxed the shape that it has in the crystal's start, and the potential's lowest. They ended within 0.3 kJ/mol.", "ligand_atoms_at_bonding_distance": "Pt has 4 O", "dipole_D": 0.0, "structure_Å": "Pt 0.000 0.000 0.000; O -0.063 0.703 -1.851; O 0.063 -0.703 1.851; O -1.478 1.157 0.637; O 1.478 -1.157 -0.637; C -0.918 1.583 -2.258; C 0.918 -1.583 2.258; C -2.140 1.972 -0.121; C 2.140 -1.972 0.121; C -1.944 2.199 -1.500; C 1.944 -2.199 1.500; C -0.730 1.938 -3.712; C 0.730 -1.938 3.712; C -3.220 2.693 0.659; C 3.220 -2.693 -0.659; C -2.840 3.193 -2.235; C 2.840 -3.193 2.235; C -3.794 3.919 -0.042; C 3.794 -3.919 0.042; C -4.120 3.557 -1.485; C 4.120 -3.557 1.485; H 0.183 1.459 -4.081; H -0.660 3.027 -3.855; H -1.584 1.588 -4.314; H -0.183 -1.459 4.081; H 0.660 -3.027 3.855; H 1.584 -1.588 4.314; H -2.799 2.935 1.647; H -4.024 1.956 0.845; H 2.799 -2.935 -1.647; H 4.024 -1.956 -0.845; H -2.276 4.125 -2.439; H -3.111 2.787 -3.223; H 2.276 -4.125 2.439; H 3.111 -2.787 3.223; H -4.686 4.276 0.498; H -3.057 4.743 -0.026; H 4.686 -4.276 -0.498; H 3.057 -4.743 0.026; H -4.626 4.388 -2.003; H -4.817 2.699 -1.495; H 4.626 -4.388 2.003; H 4.817 -2.699 1.495"}}}, "run_times": ["r²SCAN single point on a molecule, to choose its spin, in VASP (43 atoms): 47 s on 16 vCPUs (AMD EPYC).", "rev-vdW-DF2 relaxation of a crystal and its cell in VASP (172 atoms): 1,101 s on 16 vCPUs (Intel Xeon).", "single points on a crystal, up to r²SCAN+rVV10, in VASP (172 atoms): 806 s on 16 vCPUs (AMD EPYC).", "single points on a crystal, up to PBE0, in VASP (172 atoms): 4,312 s on 32 vCPUs (Intel Xeon).", "rev-vdW-DF2 single point on a molecule in its crystal's shape, in VASP (43 atoms): 203 s on 16 vCPUs (AMD EPYC).", "a search of a molecule's shapes, with the learned potential OrbMol-v2 (43 atoms): 36 s on 8 vCPUs (Intel Xeon).", "rev-vdW-DF2 relaxation of a molecule in VASP, 2 runs (43 atoms): 632 to 1,124 s each on 16 vCPUs (AMD EPYC, Intel Xeon).", "single points on a molecule, up to r²SCAN+rVV10, in VASP (43 atoms): 459 s on 16 vCPUs (AMD EPYC).", "single points on a molecule, up to PBE0, in VASP (43 atoms): 971 s on 16 vCPUs (AMD EPYC)."]}